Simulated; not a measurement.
{"formula": "Ca2GeSiN4", "space_group": "I-4", "property": "phonon spectrum", "method": {"name": "harmonic phonons by finite displacements in r²SCAN", "program": "Our DFT code for the forces and phonopy 4.13 for the interpolation, with our own scripts for the force constants and sums", "known_error": "In our tests of r²SCAN, 11 of 136 crystals with a measured structure had an imaginary mode, and in 7 crystals whose lowest mode was at 20i to 73i cm⁻¹, VASP's lay within 9 cm⁻¹ of it."}, "notes": ["The force constants are from frozen waves at 7 distinct wavevectors, on a superlattice that is at least 10 Å across.", "The LO–TO splitting is from Born charges and ε∞ found by perturbation theory in our DFT code with r²SCAN.", "The optical frequencies at Γ are without the shift of the longitudinal modes.", "The zone's boundary is listed only where a wave doubles the cell.", "The dispersion's lines are in the reciprocal axes of the conventional cell, and run from Γ up to the wave that doubles the primitive cell. A point with * is interpolated, which is least sure for the lowest branches, and can make a real mode imaginary. At ζ = 0 the longitudinal modes have their shift for that direction.", "A negative frequency is an imaginary one.", "Wavevectors q are in the reciprocal axes of the conventional cell.", "The remaining notes are on the crystal's structure and ground state.", "The gap in r²SCAN is typically 20 to 30% too narrow, by our tests."], "caution": "Some of these results are doubtful; see the notes after them.", "structure": {"cell": {"a": 5.327, "c": 7.068}, "sites": [["Ca", "2a", 0, 0, 0], ["Ca", "2c", 0, 0.5, 0.25], ["Ge", "2b", 0, 0, 0.5], ["Si", "2d", 0, 0.5, 0.75], ["N", "8g", 0.1591, 0.2599, 0.6295]], "relaxed_in": "r²SCAN", "starting_structure": "a calculated one from the Open Quantum Materials Database"}, "values": {"has_imaginary_modes": true, "most_imaginary_frequency_cm-1": -41, "most_imaginary_at": "q = (0, 0, 1)", "highest_frequency_cm-1": 936, "optical_frequencies_at_gamma_cm-1": [147, 196, 245, 245, 266, 266, 289, 289, 352, 357, 405, 405, 506, 539, 636, 636, 640, 784, 840, 840, 855], "highest_longitudinal_frequency_at_gamma_cm-1": 936, "frequencies_at_zone_boundary_cm-1": {"q = (0, 0, 1)": [-41, -41, 118, 119, 204, 204, 221, 248, 248, 319, 319, 325, 429, 429, 456, 488, 570, 631, 669, 669, 833, 833, 868, 875], "q = (1/2, 0, 1/2)": [55, 95, 144, 164, 180, 213, 250, 259, 284, 292, 332, 338, 374, 401, 425, 503, 537, 629, 644, 696, 799, 838, 872, 899], "q = (1/2, 1/2, 0)": [74, 85, 156, 159, 206, 218, 242, 244, 273, 296, 327, 327, 336, 390, 442, 520, 543, 626, 654, 691, 799, 822, 873, 906]}, "dispersion_cm-1": {"(ζ, 0, 0)": {"ζ = 0": [0, 0, 0, 147, 196, 245, 262, 266, 275, 289, 296, 352, 357, 405, 436, 506, 539, 636, 640, 713, 784, 840, 855, 936], "ζ = 1/4*": [40, 78, 140, 142, 165, 239, 257, 263, 272, 296, 306, 333, 362, 414, 429, 507, 536, 630, 643, 712, 785, 839, 861, 928], "ζ = 1/2": [49, 112, 127, 164, 197, 224, 233, 265, 267, 293, 317, 321, 386, 417, 424, 505, 540, 619, 651, 707, 795, 837, 871, 908], "ζ = 3/4*": [63, 96, 110, 113, 192, 212, 220, 254, 257, 316, 317, 338, 406, 423, 443, 497, 556, 618, 663, 690, 817, 835, 871, 887], "ζ = 1": [-41, -41, 118, 119, 204, 204, 221, 248, 248, 319, 319, 325, 429, 429, 456, 488, 570, 631, 669, 669, 833, 833, 868, 875]}, "(ζ, ζ, 0)": {"ζ = 0": [0, 0, 0, 147, 196, 245, 262, 266, 275, 289, 296, 352, 357, 405, 436, 506, 539, 636, 640, 713, 784, 840, 855, 936], "ζ = 1/8*": [59, 63, 81, 145, 179, 250, 260, 266, 269, 291, 300, 348, 352, 408, 435, 510, 537, 631, 643, 712, 785, 838, 858, 932], "ζ = 1/4*": [90, 119, 121, 144, 184, 230, 242, 256, 271, 299, 311, 336, 344, 407, 438, 517, 535, 628, 643, 708, 788, 834, 865, 921], "ζ = 3/8*": [77, 106, 152, 162, 201, 212, 238, 258, 263, 297, 322, 332, 335, 397, 441, 520, 540, 628, 647, 699, 794, 827, 871, 910], "ζ = 1/2": [74, 85, 156, 159, 206, 218, 242, 244, 273, 296, 327, 327, 336, 390, 442, 520, 543, 626, 654, 691, 799, 822, 873, 906]}, "(0, 0, ζ)": {"ζ = 0": [0, 0, 0, 194, 221, 245, 245, 266, 266, 289, 289, 357, 405, 405, 416, 539, 546, 636, 636, 640, 840, 840, 855, 870], "ζ = 1/4*": [59, 59, 66, 176, 213, 221, 221, 264, 264, 304, 304, 367, 408, 408, 416, 517, 564, 638, 641, 641, 839, 839, 857, 871], "ζ = 1/2": [94, 94, 121, 144, 185, 185, 195, 259, 259, 317, 317, 364, 416, 416, 430, 496, 575, 633, 652, 652, 837, 837, 861, 873], "ζ = 3/4*": [56, 56, 118, 136, 191, 191, 202, 253, 253, 319, 319, 340, 425, 425, 450, 488, 573, 631, 664, 664, 834, 834, 866, 874], "ζ = 1": [-41, -41, 118, 119, 204, 204, 221, 248, 248, 319, 319, 325, 429, 429, 456, 488, 570, 631, 669, 669, 833, 833, 868, 875]}}, "density_of_states": {"bin_width_cm-1": 50, "percent_of_modes": [0, 7, 6, 7, 10, 9, 10, 4, 8, 1, 7, 1, 6, 5, 1, 2, 7, 6, 3], "percent_imaginary": "<0.1"}, "mean_frequency_cm-1": null, "zero_point_energy_meV_per_atom": null, "vibrational_entropy_J_per_K_mol_atoms": null, "isochoric_heat_capacity_J_per_K_mol_atoms": null}, "ground_state": {"method": "r²SCAN", "program": "our DFT code", "energy_above_hull_meV_per_atom": 16, "magnetic_order": "none"}, "notes_on_the_results": {"notes": ["There are imaginary modes at 1 of the 7 wavevectors that were calculated. The lowest calculated mode is 41i cm⁻¹ at the zone-boundary point q = (0, 0, 1). It has 47% of its kinetic energy on N and 42% on Ca. N moves furthest. So the crystal would distort at 0 K, unless zero-point motion prevents it. Heat can make such a structure stable, which harmonic phonons can't show.", "The sums over the modes don't count as values, since they need every mode to be real. With every imaginary mode taken as a real one of the same size, the sums over the zone give a mean frequency of 425 cm⁻¹, a zero-point energy of 79.1 meV per atom, and at 298 K an entropy of 17.1 and a heat capacity of 17.5 J/(K·mol of atoms). The lowest gap in the spectrum runs from 456 to 487 cm⁻¹.", "The remaining notes are on the crystal's structure and ground state.", "The crystal lies 16 meV per atom above another structure of this formula, one from our own calculations in space group Pc."]}, "run_times": {"this_property": ["Our DFT code, r²SCAN single point, 59 runs: from 9 s (8 atoms, 128 k-points) to 24 s (16 atoms, 64 k-points) on 4 vCPUs (AMD EPYC), summing to 18 min.", "Our DFT code, r²SCAN single point, 26 runs (32 atoms, 32 k-points): 8 to 16 s each on 16 vCPUs (AMD EPYC), summing to 5.0 min.", "Our DFT code, r²SCAN DFPT permittivity and Born charges with their ground state (8 atoms, 108 k-points, further k-points of its own for the field's response): 11 s on 4 vCPUs (AMD EPYC).", "phonopy, phonon spectrum and thermal properties from given force constants (8 atoms): 4 s on 4 vCPUs (Intel Xeon).", "phonopy, phonon density of states from given force constants (8 atoms): 2 s on 4 vCPUs (Intel Xeon).", "phonopy, phonon dispersion from given force constants (8 atoms): 1 s on 4 vCPUs (Intel Xeon).", "Together these used 2.5 vCPU-hours."]}}